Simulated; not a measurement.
{"formula": "LaRhAs2", "space_group": "Cmcm", "property": "orbital make-up of the electronic states", "method": {"name": "r²SCAN, with Löwdin's projections of the states", "program": "our DFT code", "known_error": "In our tests on 61 crystals, our DFT code and VASP agreed within 0.05 eV on a centre and 1 point on a share nine times in ten, but another choice of orbitals often changes a share by 10 to 60% of itself, and typically moves a centre by 0.1 eV, or by 0.3 for an early metal's d and 0.7 for a metal's p."}, "notes": ["Our DFT code projects the states on free atoms' orbitals, made orthogonal by Löwdin's method, and our own script averages over energy, so counts and shares are approximate.", "A shell's centre is the mean energy of the middle 80% of its filled states, over all its element's atoms, and its marks are the means around their 10% and 90% points. Its count includes its share of the bonds, so a formally empty shell has one too.", "Energies are from the Fermi level, and states are counted down to −12 eV, or −17 for La 5d, As 4s and As 4p. A shell may have gaps between its marks, so its centre is a mean and needn't be a level. Weight in a distant band can pull a mark far out, and the centre too.", "Densities of states are of both spins, and are converged to about 5%, except beside narrow peaks and in dips. Those at the Fermi level are averaged over about 0.1 eV, so beside a steep edge they take in its tail.", "The rest of the states lies in shells that aren't named, such as most elements' outer s, or in no orbital, as between the atoms. Most metals' empty p shells aren't projected on, so their neighbours' counts and shares take in part of that weight.", "The d shell of La is wide enough to take in part of the neighbours' states, so its weight in the filled states and at the Fermi level can be too high.", "The f shell of La is empty in the free atom, so its count is mixed in from other states, and its weight in the filled states and at the Fermi level depends much on the projection."], "structure": {"cell": {"a": 4.403, "b": 16.478, "c": 4.6}, "sites": [["La", "4c", 0, 0.1085, 0.25], ["Rh", "4c", 0, 0.3147, 0.25], ["As", "4c", 0, 0.4629, 0.25], ["As", "4c", 0, 0.7473, 0.25]], "relaxed_in": "r²SCAN", "starting_structure": "a calculated one from the Alexandria database"}, "values": {"filled_shells": {"La 5d": {"electrons_per_atom": 2.1, "centre_eV": null, "lower_mark_eV": null, "upper_mark_eV": -0.6}, "La 4f": {"electrons_per_atom": 0.2, "centre_eV": -1.72, "lower_mark_eV": -5.2, "upper_mark_eV": -0.2}, "Rh 4d": {"electrons_per_atom": 8.3, "centre_eV": -2.98, "lower_mark_eV": -5.2, "upper_mark_eV": -1.1}, "As 4s": {"electrons_per_atom": 1.6, "centre_eV": -11.47, "lower_mark_eV": -12.9, "upper_mark_eV": -6.0}, "As 4p": {"electrons_per_atom": 3.4, "centre_eV": -3.81, "lower_mark_eV": -6.2, "upper_mark_eV": -1.1}}, "states_at_the_fermi_level_per_eV_per_atom": 0.33, "mean_states_per_eV_per_atom_in_ranges_from_the_fermi_level": {"−1.5 to 0 eV": 0.55, "−0.3 to 0 eV": 0.45, "0 to 0.3 eV": 0.32, "0 to 1.5 eV": 0.45}, "shares_at_the_fermi_level_percent": {"As 4p": 33, "Rh 4d": 29, "La 5d": 21, "La 4f": 7, "As 4s": 5, "the rest": 5}, "states_at_the_fermi_level_per_eV_per_atom_of_its_element": {"La 5d": 0.27, "La 4f": 0.086, "Rh 4d": 0.38, "As 4s": 0.033, "As 4p": 0.22}}, "ground_state": {"method": "r²SCAN", "program": "our DFT code", "energy_above_hull_meV_per_atom": 67, "magnetic_order": "none"}, "notes_on_the_results": {"notes": ["Part of La 5d lies far down, among the s bands, which pull its lower mark down to −9.5 eV, and can pull its centre too, which comes out at −3.00 eV, so neither is given as a value.", "Within 1.5 eV of the Fermi level the density of states, per eV and atom and averaged over about 0.1 eV, is highest (0.96) at the upper end of that range. Within 1.5 eV of the Fermi level it is lowest (0.27) at +0.45 eV.", "The remaining notes are on the crystal's structure and ground state.", "The crystal's relaxation began in space group P2_1/m with 8 atoms in the primitive cell, and ended within 0.03 Å of the higher symmetry of space group Cmcm."]}, "run_times": {"this_property": ["Our DFT code, r²SCAN single point with density of states (8 atoms, 320 k-points, 1,792-point k-mesh for the density of states): 38 s on 16 vCPUs (AMD EPYC)."]}}